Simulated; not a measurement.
{"formula": "Zr3Ta3FeGa2", "space_group": "P-62m", "property": "optical response and colour of a metal", "method": {"name": "r²SCAN", "program": "dft", "known_error": "In our tests on 21 metals, its reflectance near 633 nm missed the measured one by 4 percentage points in the median, but by 19 to 28 in copper, TiN and AuAl₂, and in an earlier test by 38 in VN."}, "notes": ["The spectrum is that of independent particles, without local fields or spin–orbit coupling. The free electrons' damping isn't calculated, but taken as 0.1 eV. The transitions between bands are smeared by 0.1 eV, and their lifetimes, which would smooth peaks and dips, are left out.", "A reflectance is a flat surface's at normal incidence, and the colour is that of its mirror reflection in daylight. They and ε are means over polarisations. The film is free-standing and has that mean ε, and the sunlight is AM1.5G. The sphere is far smaller than the wavelength, and a value for a range is a mean over photon energy.", "The lowest plasmon is taken as the first energy at which ε₁ rises through zero with an ε₂ under 2, or under 5 if that zero is sharp. The strongest peak of energy loss can lie far higher. Over 8 eV ε₁ often grazes zero, so the plasmon can be many eV wide, and another zero could have counted. Its energy hasn't been tested against measurement.", "The remaining notes are on the crystal's structure and ground state.", "r²SCAN puts the magnetic metals Cr, Fe and Co too low in energy beside many of their compounds, so one that has been made can seem unstable, most of all where that element is among its competing phases."], "structure": {"cell": {"a": 7.544, "c": 3.311}, "sites": [["Zr", "3f", 0.405, 0, 0], ["Ta", "3g", 0.7563, 0, 0.5], ["Fe", "1a", 0, 0, 0], ["Ga", "2d", "1/3", "2/3", 0.5]], "relaxed_in": "r²SCAN", "starting_structure": "a calculated one from the Open Quantum Materials Database"}, "values": {"unscreened_plasma_energy_of_free_electrons_eV": 4.03, "least_unscreened_plasma_energy_over_polarisations_eV": 2.16, "polarisation_of_plasmon_and_onset": "along c", "lowest_plasmon_eV": 18.55, "interband_onset_eV": null, "reflectance_percent": {"450 nm": 48, "550 nm": 51, "633 nm": 55, "650 nm": 57}, "permittivity_at_633_nm": {"ε1": -1.8, "ε2": 18}, "interband_ε2": {"0.5 eV": 49, "0.75 eV": 40, "1 eV": 36, "1.25 eV": 23, "1.5 eV": 25, "2 eV": 17, "3 eV": 14, "5 eV": 13}, "plasmonic_quality_−ε1/ε2_at_633_nm": 0.1, "colour_CIELAB": {"L*": 76, "a*": 1, "b*": 3, "C*": 3}, "sunlight_absorbed_by_an_opaque_piece_percent": 43, "daylight_through_a_10_nm_film_percent": 26, "width_of_hyperbolic_range_eV": 0.0, "absorption_of_a_small_sphere_in_water_um2_per_um3": {"400 to 700 nm": 14, "700 to 1350 nm": 4.8}, "mean_interband_ε2_from_800_to_2500_nm": 33}, "ground_state": {"method": "r²SCAN", "program": "dft", "energy_above_hull_meV_per_atom": 70, "magnetic_order": "none"}, "notes_on_the_results": {"notes": ["The free electrons' plasma energy is 4.03 eV (2.2 across c and 6.3 along c). The plasmon is given for light polarised along c, where the crystal conducts best. That polarisation's ε₁ first rises through zero at 2.93 eV, but with an ε₂ of 13 that is too damped to count as a plasmon. The lowest zero that is sharp, or has little loss, is the plasmon at 18.55 eV.", "For light polarised along c, the ε₂ of the transitions between bands is already over 1 at 0.3 eV, the lowest energy that is looked at, so no onset is given. A clear window, in which it stays under 1 just above the plasmon, is looked for only where the plasmon lies under 5 eV.", "At 633 nm, depending on the polarisation, it reflects 53% across c and 58% along c, a contrast of 6 points by the unrounded values.", "The absorption of a small sphere of it in water has no strong, clear peak between 0.5 and 5 eV, but rises to 42 μm² per μm³ by 5 eV. The sphere's plasmon needs ε₁ near −3.5 and a small ε₂.", "From 3.55 eV to 4.96 eV, ε₁ is negative for one polarisation and positive for another, and that is the widest of several such stretches. But to count as hyperbolic it has to be larger in size than ε₂ in both, and no such range is 0.05 eV wide. Within that stretch it comes nearest at 4.72 eV, where ε is 3.1 + 14i across c and −2.3 + 11i along c."]}, "run_times": {"this_property": ["r²SCAN single point with independent-particle optics (9 atoms, 468 k-points, 145 bands, k·p interpolation between the k-points): 2.4 min on 4 vCPUs (Intel Xeon)."]}}